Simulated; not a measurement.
{"series": "added N (1 for each (1×1) cell), on bare fcc (100) faces of the class: metal", "what_changes": "the material, and with it the slab's cell and thickness", "about": "These values are gathered from the members' own records, and the series may have further members that aren't given here. A pair of members is compared in the methods that have both. The methods disagree on it if two put it in opposite orders, each by more than any stated margin, and it's otherwise too close to tell if one is within that margin. Signs are counted likewise. A percentage is null where the mean size is within the margin. Agreement between methods doesn't show that they're right.", "quantities": [{"quantity": "the mean energy of 1/2 N₂(g) → N(surface), in eV", "methods_and_checks": [{"for": ["bare Ag(100), at 12.0 per nm²", "bare Al(100), at 12.6 per nm²", "bare Au(100), at 11.9 per nm²", "bare Cu(100), at 15.8 per nm²", "bare Ir(100), at 13.6 per nm²", "bare Rh(100), at 13.9 per nm²"], "about": "r²SCAN+rVV10, on the lowest structures that a search on learned potentials and DFT's relaxations found. A mean or a change counts from the starting surface. RPBE and rev-vdW-DF2 are single points on the r²SCAN+rVV10 structures and lattice, and of those only rev-vdW-DF2 has dispersion. The cell keeps the untreated lattice, so a modified layer can be strained. Energies have no zero-point, thermal or spin–orbit terms, and none is a barrier. Against measurements, r²SCAN+rVV10 overbound atoms on metals by a mean 12% of their bonds (28% for halogens), where RPBE erred by 5%, and its shifts of levels were off by 38%. Both missed our marks."}, {"for": ["bare Ni(100), at 16.7 per nm²"], "about": "r²SCAN+rVV10, on the lowest structures that a search on learned potentials and DFT's relaxations found. A mean or a change counts from the starting surface. The cell keeps the untreated lattice, so a modified layer can be strained. Energies have no zero-point, thermal or spin–orbit terms, and none is a barrier. Against measurements, r²SCAN+rVV10 overbound atoms on metals by a mean 12% of their bonds (28% for halogens), where RPBE erred by 5%, and its shifts of levels were off by 38%. Both missed our marks."}], "members": [{"member": "bare Ag(100), at 12.0 per nm²", "note": "Back bonds broken in the cell: 6. Added atoms that lie beneath a neighbour: 8. Atoms other than H, N, O, S and halogens that lie over 1.2 Å from the starting places that they best match: 2 Ag (up to 1.2 Å). Its own record lists a doubt.", "r²SCAN+rVV10": 2.32, "RPBE": 2.89, "rev-vdW-DF2": 2.4}, {"member": "bare Al(100), at 12.6 per nm²", "note": "Back bonds broken in the cell: 54. Added atoms that lie beneath a neighbour: 1. Atoms other than H, N, O, S and halogens that lie over 1.2 Å from the starting places that they best match: 16 Al (up to 2.3 Å; 1 lifted by over 1.5 Å, and at most 1.6). With so many moved, another matching of the atoms could give far fewer broken and new bonds. New bonds among the surface's own atoms: 5 Al–Al.", "r²SCAN+rVV10": -2.3, "RPBE": -1.62, "rev-vdW-DF2": -2.19}, {"member": "bare Au(100), at 11.9 per nm²", "note": "Back bonds broken in the cell: 68. Added atoms that lie beneath a neighbour: 8. Atoms other than H, N, O, S and halogens that lie over 1.2 Å from the starting places that they best match: 16 Au (up to 2.9 Å; 8 lifted by over 1.5 Å, and at most 2.3). With so many moved, another matching of the atoms could give far fewer broken and new bonds. New bonds among the surface's own atoms: 4 Au–Au.", "r²SCAN+rVV10": 2.19, "RPBE": 2.56, "rev-vdW-DF2": 2.19}, {"member": "bare Cu(100), at 15.8 per nm²", "note": "Back bonds broken in the cell: 56. Added atoms that lie beneath a neighbour: 12. Atoms other than H, N, O, S and halogens that lie over 1.2 Å from the starting places that they best match: 16 Cu (up to 1.8 Å; 4 lifted by over 1.5 Å, and at most 1.8). With so many moved, another matching of the atoms could give far fewer broken and new bonds.", "r²SCAN+rVV10": 0.71, "RPBE": 1.34, "rev-vdW-DF2": 0.86}, {"member": "bare Ir(100), at 13.6 per nm²", "note": "Back bonds broken in the cell: 40. Added atoms that lie beneath a neighbour: 4. Atoms other than H, N, O, S and halogens that lie over 1.2 Å from the starting places that they best match: 12 Ir (up to 1.8 Å). With so many moved, another matching of the atoms could give far fewer broken and new bonds. New bonds among the surface's own atoms: 12 Ir–Ir.", "r²SCAN+rVV10": 0.28, "RPBE": 0.83, "rev-vdW-DF2": 0.37}, {"member": "bare Ni(100), at 16.7 per nm²", "note": "Back bonds broken in the cell: 48. Added atoms that lie beneath a neighbour: 0. Atoms other than H, N, O, S and halogens that lie over 1.2 Å from the starting places that they best match: 16 Ni (up to 2.1 Å). With so many moved, another matching of the atoms could give far fewer broken and new bonds. New bonds among the surface's own atoms: 24 Ni–Ni. Its own record lists a doubt.", "r²SCAN+rVV10": -0.33, "RPBE": 0.16, "rev-vdW-DF2": -0.36}, {"member": "bare Rh(100), at 13.9 per nm²", "note": "Back bonds broken in the cell: 20. Added atoms that lie beneath a neighbour: 8. New bonds among the surface's own atoms: 8 Rh–Rh. Its own record lists a doubt.", "r²SCAN+rVV10": 0.04, "RPBE": 0.59, "rev-vdW-DF2": 0.15}], "agreement": {"margin": 0.03, "RPBE against r²SCAN+rVV10": {"on_each_member's_sign": {"agree": 6, "disagree": 1}, "on_each_pair's_order": {"agree": 21, "disagree": 0}, "mean_difference": 0.549, "mean_absolute_difference_as_percent_of_the_mean_size": 47.0, "mean_absolute_difference_in_changes_between_members_as_percent_of_their_mean_size": 6.3}, "rev-vdW-DF2 against r²SCAN+rVV10": {"on_each_member's_sign": {"agree": 7, "disagree": 0}, "on_each_pair's_order": {"agree": 21, "disagree": 0}, "mean_difference": 0.0729, "mean_absolute_difference_as_percent_of_the_mean_size": 7.0, "mean_absolute_difference_in_changes_between_members_as_percent_of_their_mean_size": 4.0}}}, {"quantity": "the change of the work function, in eV", "methods_and_checks": [{"for": ["bare Ag(100), at 12.0 per nm²", "bare Al(100), at 12.6 per nm²", "bare Au(100), at 11.9 per nm²", "bare Cu(100), at 15.8 per nm²", "bare Ir(100), at 13.6 per nm²", "bare Rh(100), at 13.9 per nm²"], "about": "r²SCAN+rVV10, on the lowest structures that a search on learned potentials and DFT's relaxations found. A mean or a change counts from the starting surface. RPBE and rev-vdW-DF2 are single points on the r²SCAN+rVV10 structures and lattice, and of those only rev-vdW-DF2 has dispersion. The cell keeps the untreated lattice, so a modified layer can be strained. Energies have no zero-point, thermal or spin–orbit terms, and none is a barrier. Against measurements, r²SCAN+rVV10 overbound atoms on metals by a mean 12% of their bonds (28% for halogens), where RPBE erred by 5%, and its shifts of levels were off by 38%. Both missed our marks. A rebuilt layer's shift of levels depends on the structure that its search ended in, which all the methods share. In 76 such layers a second search moved it by a mean 22% (0.24 eV) in r²SCAN+rVV10, and by up to 2 eV, with a change of sign. It moved 78 plain overlayers' shifts by a mean 4%, and seven of those by 0.05 to 0.5 eV."}, {"for": ["bare Ni(100), at 16.7 per nm²"], "about": "r²SCAN+rVV10, on the lowest structures that a search on learned potentials and DFT's relaxations found. A mean or a change counts from the starting surface. The cell keeps the untreated lattice, so a modified layer can be strained. Energies have no zero-point, thermal or spin–orbit terms, and none is a barrier. Against measurements, r²SCAN+rVV10 overbound atoms on metals by a mean 12% of their bonds (28% for halogens), where RPBE erred by 5%, and its shifts of levels were off by 38%. Both missed our marks. A rebuilt layer's shift of levels depends on the structure that its search ended in, which all the methods share. In 76 such layers a second search moved it by a mean 22% (0.24 eV) in r²SCAN+rVV10, and by up to 2 eV, with a change of sign. It moved 78 plain overlayers' shifts by a mean 4%, and seven of those by 0.05 to 0.5 eV."}], "members": [{"member": "bare Ag(100), at 12.0 per nm²", "note": "Its own record lists a doubt.", "r²SCAN+rVV10": 0.05, "RPBE": 0.03, "rev-vdW-DF2": 0.05}, {"member": "bare Al(100), at 12.6 per nm²", "r²SCAN+rVV10": -0.82, "RPBE": -0.82, "rev-vdW-DF2": -0.67}, {"member": "bare Au(100), at 11.9 per nm²", "r²SCAN+rVV10": 0.28, "RPBE": 0.45, "rev-vdW-DF2": 0.43}, {"member": "bare Cu(100), at 15.8 per nm²", "r²SCAN+rVV10": 0.27, "RPBE": 0.21, "rev-vdW-DF2": 0.25}, {"member": "bare Ir(100), at 13.6 per nm²", "r²SCAN+rVV10": -0.13, "RPBE": -0.11, "rev-vdW-DF2": -0.1}, {"member": "bare Ni(100), at 16.7 per nm²", "note": "Its own record lists a doubt.", "r²SCAN+rVV10": 0.12, "RPBE": 0.08, "rev-vdW-DF2": 0.11}, {"member": "bare Rh(100), at 13.9 per nm²", "note": "Its own record lists a doubt.", "r²SCAN+rVV10": 0.29, "RPBE": 0.28, "rev-vdW-DF2": 0.24}], "agreement": {"margin": 0.03, "RPBE against r²SCAN+rVV10": {"on_each_member's_sign": {"agree": 6, "disagree": 0, "too_close_to_tell": 1}, "on_each_pair's_order": {"agree": 18, "disagree": 0, "too_close_to_tell": 3}, "mean_difference": 0.00857, "mean_absolute_difference_as_percent_of_the_mean_size": 16.3, "mean_absolute_difference_in_changes_between_members_as_percent_of_their_mean_size": 19.0}, "rev-vdW-DF2 against r²SCAN+rVV10": {"on_each_member's_sign": {"agree": 7, "disagree": 0}, "on_each_pair's_order": {"agree": 18, "disagree": 0, "too_close_to_tell": 3}, "mean_difference": 0.0357, "mean_absolute_difference_as_percent_of_the_mean_size": 20.9, "mean_absolute_difference_in_changes_between_members_as_percent_of_their_mean_size": 22.4}}}]}